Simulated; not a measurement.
{"formula": "CaNiGe2O6", "space_group": "P2_1/c", "property": "effective masses", "method": {"name": "r²SCAN+U without spin–orbit coupling or phonons, as the bare bands' conductivity masses, averaged over each edge's carriers at 300 K", "program": "The DFT code and BoltzTraP2 26.3.1"}, "notes": ["A carrier's mass is the harmonic mean over directions.", "The distance to the next band is the least at one k-point, among the states within 0.1 eV of the edge.", "The moments are held in their order, which a real crystal may have lost at 300 K. Another order, even of nearly the same energy, can halve or double a heavy mass.", "Values are capped at 50 mₑ. A heavier mass is only rough, and the interpolation's noise can make it far too light.", "These masses can depend strongly on the U, and with the same U two codes differed by a quarter in one of our tests. Real carriers in such a crystal may hop as small polarons, which are left out.", "Coordinates of k are in the reciprocal axes of the conventional cell.", "The remaining notes are on the crystal's structure and ground state.", "In our tests on oxides of divalent Mn or Ni, the gap in r²SCAN with a U was mostly too narrow, by up to 1.8 eV.", "r²SCAN+U can choose the wrong magnetic order, or give one to a crystal that really has none."], "caution": "Some of these results are doubtful; see the notes after them.", "values": {"electron_mass_mₑ": 0.4, "electron_masses_by_direction_mₑ": {"at 19° from the normal to the ab plane": 0.38, "along b": 0.4, "at 19° from a": 0.41}, "electron_density_of_states_mass_mₑ": 0.39, "effective_density_of_conduction_states_at_300_K_per_cm3": 6.1e+18, "conduction_bottom_at": "Γ", "distance_to_the_next_conduction_band_of_its_spin_eV": 0.89, "hole_mass_mₑ": 7.3, "hole_masses_by_direction_mₑ": {"along c": 2.5, "along b": "over 50", "normal to the bc plane": "over 50"}, "hole_density_of_states_mass_mₑ": 7.8, "effective_density_of_valence_states_at_300_K_per_cm3": 5.4e+20, "valence_top_at": "zone-boundary point k = (0.5, 0, 0)", "distance_to_the_next_valence_band_of_its_spin_eV": 0.19}, "structure": {"cell": {"a": 10.133, "b": 8.957, "c": 5.273, "beta": 103.32}, "sites": [["Ca", "4e", 0.2317, 0.0509, 0.033], ["Ni", "4e", 0.2608, 0.6642, 0.0363], ["Ge", "4e", 0.0159, 0.149, 0.3984], ["Ge", "4e", 0.4611, 0.1505, 0.6888], ["O", "4e", 0.0889, 0.5261, 0.8555], ["O", "4e", 0.1068, 0.2436, 0.6833], ["O", "4e", 0.1468, 0.669, 0.3047], ["O", "4e", 0.3739, -0.0027, 0.7539], ["O", "4e", 0.3628, 0.6542, 0.7449], ["O", "4e", 0.3964, 0.2003, 0.3546]], "relaxed_in": "r²SCAN+U (U = 2.4 eV on Ni)", "starting_structure": "a calculated one from the Materials Project"}, "ground_state": {"method": "r²SCAN+U", "program": "dft", "energy_above_hull_meV_per_atom": 22, "magnetic_order": "antiferromagnetic"}, "notes_on_the_results": {"notes": ["The valence band comes within 0.02 eV of its top at Γ too.", "Holes, whose edge lies at the zone-boundary point k = (0.5, 0, 0): 2.54 mₑ along c, 73 along b and 650 normal to the bc plane, with a harmonic mean of 7.33. Their band comes within 0.02 eV of that edge at Γ, where the gap counts as direct. Their density-of-states mass, with all bands and valleys, is 7.75 mₑ. At the edge's own wavevector, the next band of its spin lies 0.44 eV lower. Among the states within 0.1 eV of the edge, that vertical distance falls to about 0.19 eV.", "The remaining notes are on the crystal's structure and ground state.", "Started from a learned potential's guess instead, DFT relaxes the crystal into another form, with space group C2/c and 11.78 Å³ per atom, which is 16 meV per atom lower.", "Another structure of this formula, one from the Materials Project in space group C2/c, lies 16 meV per atom below the crystal."], "on_the_method": {"known_error": "We have no test on magnets or on bands as narrow as its holes', whose masses depend strongly on the functional and the U, and whose real carriers often hop as small polarons."}}, "run_times": {"this_property": ["r²SCAN+U single point with band energies, 6 runs (40 atoms, 84 k-points, spin-polarised): from 93 s (bands at 38 k-points) to 15 min (bands at 320 k-points) on 16 vCPUs (Intel Xeon), summing to 44 min.", "BoltzTraP2, band interpolation and Boltzmann transport (40 atoms, 6 bands, 345 irreducible k-points): 9 s on 4 vCPUs (AMD EPYC).", "Together these used 12 vCPU-hours."]}}